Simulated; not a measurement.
{"guest": "Zn", "face": "RhAl(110)", "about": "Zn in place of Al, from the face inwards. That bears on whether it gathers at the face of a growing film of RhAl, or is buried in it. The face was cut from the crystal with a = 2.99 Å, with Al and Rh outermost.", "method": "Plane-wave PAW DFT in VASP 6.6.1, with its usual datasets at 450 eV. rev-vdW-DF2 made the structures, from the proposals of the learned potential PET-MAD. RPBE, BEEF-vdW and r²SCAN+rVV10 are single points on those, with all lengths scaled to each one's own lattice. The face is an ideal one, in a small cell with no other defect, and energies are electronic unless they say otherwise. The slab is Al36Rh36, 10.7 Å thick with its lowest 24 atoms held, in a cell of 0.76 nm² by 24.1 Å. Its k-mesh is 3×3 for structures and 4×4 shifted for energies, which are extrapolated from a Gaussian smearing of 0.2 eV, and have a dipole correction. The slab's runs have no spin, and each state was tested for a magnet from one start in rev-vdW-DF2. Against rev-vdW-DF2's, lengths are +1.1% in RPBE, +0.7% in BEEF-vdW, -0.5% in r²SCAN+rVV10. The guest is counted from solid Zn, and the atom that it replaces from solid Al, which needn't be in equilibrium with this compound.", "search": "One Al atom was replaced in each of 3 of its planes. At each site, PET-MAD relaxed 32 starts up to 1.5 Å off the site, and DFT the lowest one or two that stayed within 2.4 Å of it and left the other atoms on theirs. Any structure in which whole planes of the film had slid was set aside, even if lower, since these values are for the unfaulted film. The guest may be lower between the atoms, on top of the face, or where a neighbour has filled the site, none of which is sought here, and nor is any barrier.", "known_errors": ["Our check against measurements, mostly quoted ones, had only lone atoms in pure metals, with no halogen and only two on a lattice site. It added the interstitials' zero-point energies. For the deepest H's energy against the enthalpy of solution in the bulk, in 14 cases (H), rev-vdW-DF2 was off by a mean 0.11 eV (24% of their mean size), and by 21% in the changes between them, which met our mark. The first figure is 42% in RPBE, 52% in BEEF-vdW and 23% in r²SCAN+rVV10. For the face's state against the deepest, beside the enthalpy of segregation, in 15 cases (C, S, Si and H), rev-vdW-DF2 was off by a mean 0.29 eV (23% of their mean size), and by 56% in the changes between them, which missed our mark. The first figure is 25% in RPBE, 25% in BEEF-vdW and 30% in r²SCAN+rVV10. Those on a lattice site were off by 0.70 eV (50%) and 0.75 eV (79%), against measurements that we had marked beforehand as weak.", "In random samples, the differences between a case's states and tops moved by a mean 0.01 eV (1% of their mean size) and at most 0.10 eV, in 174 cases, with two more k-points each way in rev-vdW-DF2. Lone atoms' formation energies then moved by a mean 0.01 eV (1% of their mean size) and at most 0.14 eV, in 171 cases. The Bader charges' grid wasn't tested.", "Our DFT code, a second code with its own datasets, differed on the energies between states and tops by a mean 0.02 eV (1% of their mean size) and at most 0.14 eV, in 122 cases, and in r²SCAN+rVV10 by a mean 0.02 eV (1% of their mean size) and at most 0.15 eV, in 122 cases. It didn't repeat the formation energies.", "On lattice sites, a larger slab moved those differences in rev-vdW-DF2 by a mean 0.11 eV (13% of their mean size) and at most 0.53 eV, in 18 cases, and the formation energies by a mean 0.09 eV (5% of their mean size) and at most 0.59 eV, in 20 cases.", "Between the atoms, a larger slab moved those differences in rev-vdW-DF2 by a mean 0.08 eV (4% of their mean size) and at most 0.37 eV, in 9 cases, and the formation energies by a mean 0.05 eV (4% of their mean size) and at most 0.20 eV, in 9 cases.", "With three times the starts, on the same potential, 1 of 119 states and 1 of 15 tops were new or over 0.05 eV lower."], "sites": [{"site_under_the_outermost_atoms_Å": 0.0, "the_guest_lies": "in the site", "formation_energy_eV": {"rev-vdW-DF2": 0.94, "RPBE": 0.83, "BEEF-vdW": 0.78, "r²SCAN+rVV10": 1.0, "range": "0.22 eV, 25% of their mean size", "signs": "agree"}, "energy_over_that_at_4.3_Å_eV": {"rev-vdW-DF2": -0.18, "RPBE": -0.26, "BEEF-vdW": -0.29, "r²SCAN+rVV10": -0.12, "range": "0.17 eV, 80% of their mean size", "signs": "agree"}, "in_rev-vdW-DF2": {"move_off_the_site_Å": 0.1, "height_over_the_clean_face's_outermost_atoms_Å": 0.1, "nearest_neighbours_Å": {"Rh": [2.64, 2.64, 2.64, 2.64, 2.79, 2.79], "Al": [2.97, 2.97, 3.1, 3.1]}, "bader_charge_e": 0.28, "largest_move_of_a_film_atom_Å": 0.04, "it_and_its_neighbours_Å": "Zn 0.00 0.00 0.10; Rh -2.52 0.70 -0.20; Rh 2.52 -0.70 -0.20; Rh 1.52 2.14 -0.20; Rh -1.52 -2.14 -0.20; Rh -0.50 1.41 -2.25; Rh 0.50 -1.41 -2.25; Al 0.99 -2.80 -0.02; Al -0.99 2.80 -0.02; Al 1.99 0.70 -2.18; Al -1.99 -0.70 -2.18"}}, {"site_under_the_outermost_atoms_Å": 2.2, "the_guest_lies": "in the site", "formation_energy_eV": {"rev-vdW-DF2": 1.27, "RPBE": 1.24, "BEEF-vdW": 1.21, "r²SCAN+rVV10": 1.3, "range": "0.09 eV, 7% of their mean size", "signs": "agree"}, "energy_over_that_at_4.3_Å_eV": {"rev-vdW-DF2": 0.15, "RPBE": 0.15, "BEEF-vdW": 0.15, "r²SCAN+rVV10": 0.17, "range": "0.02 eV, 13% of their mean size", "signs": "agree"}, "in_rev-vdW-DF2": {"move_off_the_site_Å": 0.03, "height_over_the_clean_face's_outermost_atoms_Å": -2.22, "nearest_neighbours_Å": {"Rh": [2.54, 2.54, 2.61, 2.61, 2.61, 2.61, 2.62, 2.62], "Al": [2.96, 2.96, 2.98, 2.98, 3.03, 3.03]}, "bader_charge_e": 0.39, "largest_move_of_a_film_atom_Å": 0.04, "it_and_its_neighbours_Å": "Zn 0.00 0.00 -2.22; Rh -0.50 1.43 -0.18; Rh 0.50 -1.43 -0.18; Rh -2.51 0.71 -2.25; Rh 2.51 -0.71 -2.25; Rh -1.51 -2.13 -2.25; Rh 1.51 2.13 -2.25; Rh 0.50 -1.42 -4.35; Rh -0.50 1.42 -4.35; Al 1.98 0.70 -4.30; Al -1.98 -0.70 -4.30; Al 0.99 -2.81 -2.19; Al -0.99 2.81 -2.19; Al -1.98 -0.70 -0.04; Al 1.98 0.70 -0.04"}}, {"site_under_the_outermost_atoms_Å": 4.3, "the_guest_lies": "in the site", "formation_energy_eV": {"rev-vdW-DF2": 1.11, "RPBE": 1.09, "BEEF-vdW": 1.06, "r²SCAN+rVV10": 1.13, "range": "0.07 eV, 6% of their mean size", "signs": "agree"}, "in_rev-vdW-DF2": {"move_off_the_site_Å": 0.01, "height_over_the_clean_face's_outermost_atoms_Å": -4.32, "nearest_neighbours_Å": {"Rh": [2.58, 2.58, 2.61, 2.61, 2.61, 2.61, 2.61, 2.61], "Al": [2.97, 2.97, 2.97, 2.97, 2.99, 2.99]}, "bader_charge_e": 0.38, "largest_move_of_a_film_atom_Å": 0.03, "it_and_its_neighbours_Å": "Zn 0.00 0.00 -4.32; Rh -0.50 1.42 -2.23; Rh 0.50 -1.42 -2.23; Rh -2.51 0.71 -4.33; Rh 2.51 -0.71 -4.33; Rh 0.50 -1.42 -6.46; Rh -0.50 1.42 -6.46; Rh 1.51 2.13 -4.33; Rh -1.51 -2.13 -4.33; Al 0.99 -2.80 -4.31; Al -0.99 2.80 -4.31; Al 1.98 0.70 -6.43; Al -1.98 -0.70 -6.43; Al -1.98 -0.70 -2.19; Al 1.98 0.70 -2.19"}}], "run_times": ["rev-vdW-DF2 single points on a crystal at several volumes in VASP, 3 runs (1 to 2 atoms): 364 to 471 s each on 16 vCPUs (AMD EPYC).", "RPBE single points on a crystal at several volumes in VASP, 3 runs (1 to 2 atoms): 19 to 47 s each on 16 vCPUs (AMD EPYC).", "BEEF-vdW single points on a crystal at several volumes in VASP, 3 runs (1 to 2 atoms): 263 to 402 s each on 16 vCPUs (AMD EPYC, Intel Xeon).", "r²SCAN+rVV10 single points on a crystal at several volumes in VASP, 3 runs (1 to 2 atoms): 100 to 166 s each on 16 vCPUs (AMD EPYC).", "a search with the learned potential PET-MAD, 4 runs (72 atoms): 47 to 59 s each on 16 vCPUs (AMD EPYC).", "rev-vdW-DF2 relaxation of a slab in VASP, with the learned potential PET-MAD choosing the steps, 5 runs (72 atoms): 693 to 1,335 s each on 16 vCPUs (AMD EPYC).", "rev-vdW-DF2 single point on a slab in VASP, with Bader's charges by critic2, 4 runs (72 atoms): 408 to 628 s each on 16 vCPUs (AMD EPYC, Intel Xeon).", "RPBE, BEEF-vdW and r²SCAN+rVV10 single points on a slab in VASP, 4 runs (72 atoms): 2,337 to 4,260 s each on 16 vCPUs (AMD EPYC, Intel Xeon).", "rev-vdW-DF2 test for spin in VASP, 4 runs (72 atoms): 1,992 to 9,857 s each on 16 vCPUs (AMD EPYC, Intel Xeon)."]}